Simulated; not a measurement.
{"formula": "ZrTiFe2", "space_group": "P4/mmm", "property": "magnetic ground state among collinear orders", "method": {"name": "r²SCAN", "program": "dft", "known_error": "On metals of V to Ni other than oxides and halides in our tests, it told rightly whether a magnet has a net moment or is an antiferromagnet in 82 of 96, made strong magnets' net moments 14% too large on average, and gave moments to 13 of 22 that have no magnetic order. Its competing phases and elements may have used any of our builds. Put on one zero, their energies agreed within 0.13 meV per atom in nine of ten, but about one magnetic run in fifty ended in another state."}, "notes": ["The moments are spins alone, and a site's is that within a sphere whose radius is about 0.4 of its atom's shortest bond.", "Moments that are too large can reverse the polarisation's sign, as they do in iron.", "r²SCAN puts the magnetic metals Cr, Fe and Co too low in energy beside many of their compounds, so one that has been made can seem unstable, most of all where that element is among its competing phases.", "In our tests r²SCAN made most magnetic metals' net moments too large, a few by over half. A weak moment can be several times too large, and even a large one may not be real."], "caution": "Some of these results are doubtful; see the notes after them.", "values": {"magnetic_order": "ferrimagnetic", "kind_of_order_is_decided_in_this_method": true, "net_moment_μB_per_formula_unit": 1.37, "magnetisation_T": 0.26, "site_moments_μB": {"Zr": -0.51, "Ti": -1.06, "Fe": 2.0}, "spin_polarisation_at_fermi_level_percent": -23, "list_of_orders": [{"order": "the ground state's order (spins opposed in all of the Fe–Ti pairs at 2.70 Å, none of the Fe–Fe pairs at 3.11 Å and none at 3.13 Å)", "energy_meV_per_magnetic_atom": 0}, {"order": "spins opposed in half of the Fe–Fe pairs at 3.11 Å and none at 3.13 Å (no moment on Ti and 1.4 μB on Fe)", "energy_meV_per_magnetic_atom": 33}, {"order": "spins opposed in none of the Fe–Fe pairs at 3.11 Å and all at 3.13 Å (no moment on Ti and 1.4 μB on Fe)", "energy_meV_per_magnetic_atom": 40}]}, "structure": {"cell": {"a": 4.407, "c": 3.127}, "sites": [["Zr", "1a", 0, 0, 0], ["Ti", "1c", 0.5, 0.5, 0], ["Fe", "2e", 0, 0.5, 0.5]], "relaxed_in": "r²SCAN", "starting_structure": "a calculated one from the Alexandria database"}, "ground_state": {"method": "r²SCAN", "program": "dft", "energy_above_hull_meV_per_atom": 118}, "notes_on_the_results": {"notes": ["By their coarse meshes of k-points, the list's energies can be several meV off.", "The polarisation is averaged over about 0.1 eV, and is negative since it favours the minority spin.", "Spins are opposed in all of the Fe–Ti pairs at 2.70 Å and in none of the Fe–Fe pairs at 3.12 Å.", "This is the lowest state found from 15 collinear starts. The list's distances and energies, per Ti or Fe atom, are from rougher runs with fewer k-points, on the structure relaxed from parallel spins. Some spins of a parallel start turned over by themselves, so there is no relaxed parallel state to compare with. The list leaves out further states, from +52 up."]}}